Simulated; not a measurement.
{"formula": "MgMnF6", "space_group": "R-3", "property": "refractive index and optical absorption", "method": {"name": "r²SCAN+U by independent particles, moved to HSE06's gap, without excitons, local fields, phonons or spin–orbit coupling", "program": "dft", "known_error": "We have no test on magnets, and in our tests on 54 other crystals with direct gaps over 1.2 eV, it missed the refractive index measured below the gap by 3% on average."}, "notes": ["In a magnet one shift for all transitions is crude, and those within an ion's own shell, which colour many such crystals, are missing.", "The onsets share the error of HSE06's gap. In our tests on 44 magnetic insulators of 3d metals, HSE06 missed the measured gap, mostly an edge of absorption, by 0.7 eV on average, and was usually too wide.", "Coordinates of k are in the reciprocal axes of the conventional cell.", "The remaining notes are on the crystal's structure and ground state.", "In our tests on five chlorides and bromides, the gap in r²SCAN with a U was up to 1.5 eV too narrow. We have tested no fluoride, whose gap may be several eV too narrow.", "r²SCAN+U can choose the wrong magnetic order, or give one to a crystal that really has none."], "caution": "The crystal's structure or ground state is in some doubt; see the notes after the results.", "values": {"refractive_index_at_long_wavelengths": 1.59, "electronic_permittivity": 2.52, "refractive_index_at_589_nm": 1.61, "birefringence_at_long_wavelengths": 0.005, "birefringence_at_589_nm": 0.006, "abbe_number": 35, "onset_of_direct_absorption_at_1_per_μm_eV": 5.39, "onset_above_band_gap_eV": 0.2, "onset_of_direct_absorption_at_10_per_μm_eV": 6.05, "direct_absorption_at_589_nm_per_μm": 0, "efficiency_of_an_ideal_solar_cell_0.5_μm_thick_by_direct_absorption_percent": 0.0}, "structure": {"cell": {"a": 4.965, "c": 13.161}, "sites": [["Mg", "3a", 0, 0, 0], ["Mn", "3b", 0, 0, 0.5], ["F", "18f", 0.0182, 0.3919, 0.2462]], "relaxed_in": "r²SCAN+U (U = 1.7 eV on Mn)", "starting_structure": "a calculated one from the Materials Project"}, "ground_state": {"method": "r²SCAN+U", "program": "dft", "energy_above_hull_meV_per_atom": 0, "magnetic_order": "ferromagnetic", "kind_of_order_is_decided_in_this_method": false}, "notes_on_the_results": {"notes": ["Every transition is moved up by 1.63 eV, which makes the least direct gap 5.19 eV, as in HSE06. That is also its band gap.", "The transition across r²SCAN+U's least direct gap, at the zone-boundary point k = (0, 0.5, 1), is forbidden or nearly so: its Kane energy 2|p|²/m is under 0.01 eV. The first transition at that point whose mean Kane energy is 1 eV or more lies 1.61 eV higher.", "The polarisations' onsets lie close together: their spread, from where one reaches 1 per μm to where all do, is 0.06 eV.", "Up to 12 eV, the mean ε₂, smoothed, has peaks of 4.1 at 6.9 eV, 4.3 at 8.3 eV and 2.3 at 9.8 eV.", "The remaining notes are on the crystal's structure and ground state.", "The magnetic order is undecided, since the lowest states are too close to rank with confidence.", "The gap depends on the order: in r²SCAN+U and on the same k-points, another state, with opposed spins and no net moment, has a gap that is 0.13 eV wider."]}, "run_times": {"this_property": ["HSE06 single point (8 atoms, 4×4×4 k-mesh, spin-polarised): 7 s on 16 vCPUs (AMD EPYC).", "r²SCAN+U single point with independent-particle optics, 2 runs (8 atoms, 8×8×8 k-mesh, spin-polarised): 35 s (1 k-point for the optics, 19 empty bands) and 6.8 min (28 empty bands) on 4 vCPUs (AMD EPYC).", "Together these used 31 vCPU-minutes."]}}